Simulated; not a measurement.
{"formula": "LiEu2Al(CN2)4", "space_group": "C2/c", "property": "electric field gradients and quadrupole couplings", "method": {"name": "r²SCAN", "program": "dft", "known_error": "In our tests on 74 crystals, none a known magnet or with a U, 83 quadrupole couplings lay typically 10% from the measured ones, but small ones can be far off, and in four salts with nearly degenerate d orbitals Fe's Mössbauer splittings were mostly 1.6 to 3 times too large."}, "notes": ["The gradients are for atoms at rest. Vzz is the tensor's principal value of largest size. A coupling is the size of eQVzz/h, for the isotope's tabulated quadrupole moment Q (Stone, IAEA, INDC(NDS)-0833, 2021). A site's number counts its element's sites in the structure's order.", "Spin–orbit coupling is left out, which can move the gradients at and beside Eu. In our tests it moved some heavy elements' by next to nothing, and Bi's in Bi₂Se₃ by over half.", "We haven't compared a gradient at Eu with measurement, so the known error doesn't cover it.", "The gradients are those of the magnetic state, whose order, uneven filling of the orbitals or slight distortion can give a site a gradient or an asymmetry that the structure's symmetry forbids. Where it makes a site's atoms differ, the largest is given. An NQR line leaves out the hyperfine field of that order, which would split it.", "The remaining notes are on the crystal's structure and ground state.", "r²SCAN can make the volume of a compound of divalent Eu 5% too small.", "r²SCAN puts europium's filled 4f states too high, so the real gap may be much wider than r²SCAN's.", "r²SCAN can choose the wrong magnetic order, or give one to a crystal that really has none."], "caution": "Some of these results are doubtful; see the notes after them.", "structure": {"cell": {"a": 7.188, "b": 19.816, "c": 7.189, "beta": 119.97}, "sites": [["Li", "4e", 0, 0.1304, 0.25], ["Eu", "4e", 0, 0.6272, 0.25], ["Eu", "4e", 0, 0.8728, 0.25], ["Al", "4e", 0, 0.3676, 0.25], ["C", "8f", 0.1261, 0.2511, 0.1239], ["C", "8f", 0.2348, 0.4787, 0.4833], ["N", "8f", 0.1208, 0.3139, 0.1285], ["N", "8f", 0.1345, 0.1904, 0.1162], ["N", "8f", 0.2211, 0.4156, 0.4704], ["N", "8f", 0.2471, 0.0389, 0.9993]], "relaxed_in": "r²SCAN", "starting_structure": "a calculated one from the Open Quantum Materials Database"}, "values": {"sites": {"Li": {"Vzz_1e21_V_per_m2": 0.091, "asymmetry": 0.44, "isotope": "7Li", "quadrupole_coupling_size_MHz": 0.088, "highest_NQR_line_MHz": 0.045}, "Eu1": {"Vzz_1e21_V_per_m2": -15.6, "asymmetry": 0.63, "isotope": "151Eu", "quadrupole_coupling_size_MHz": 341, "highest_NQR_line_MHz": 95.9}, "Eu2": {"Vzz_1e21_V_per_m2": -15.1, "asymmetry": 0.81, "isotope": "151Eu", "quadrupole_coupling_size_MHz": 330, "highest_NQR_line_MHz": 90.1}, "Al": {"Vzz_1e21_V_per_m2": 0.59, "asymmetry": 0.67, "Vzz_axis": "at 35° to its shortest bond (to N)", "isotope": "27Al", "quadrupole_coupling_size_MHz": 2.11, "highest_NQR_line_MHz": 0.588}, "C1": {"Vzz_1e21_V_per_m2": -4.03, "asymmetry": 0.07}, "C2": {"Vzz_1e21_V_per_m2": -4.06, "asymmetry": 0.23}, "N1": {"Vzz_1e21_V_per_m2": 3.71, "asymmetry": 0.07, "isotope": "14N", "quadrupole_coupling_size_MHz": 1.83, "highest_NQR_line_MHz": 1.41}, "N2": {"Vzz_1e21_V_per_m2": -0.32, "asymmetry": 0.3, "isotope": "14N", "quadrupole_coupling_size_MHz": 0.157, "highest_NQR_line_MHz": 0.13}, "N3": {"Vzz_1e21_V_per_m2": 3.29, "asymmetry": 0.15, "isotope": "14N", "quadrupole_coupling_size_MHz": 1.63, "highest_NQR_line_MHz": 1.28}, "N4": {"Vzz_1e21_V_per_m2": 0.44, "asymmetry": 0.41, "isotope": "14N", "quadrupole_coupling_size_MHz": 0.217, "highest_NQR_line_MHz": 0.185}}}, "ground_state": {"method": "r²SCAN", "program": "dft", "energy_above_hull_meV_per_atom": 7, "magnetic_order": "ferromagnetic", "kind_of_order_is_decided_in_this_method": false}, "notes_on_the_results": {"notes": ["By Löwdin's projections, Al's p orbital along the axis of Vzz holds 0.45 electrons, and the two across it 0.40 each on average. These counts move charge from anions to cations, so they compare only between sites with like neighbours, and to about 0.03 electron. In our tests an imbalance of under 0.2 electron followed the gradient poorly.", "Where the asymmetry is near 1, Vzz's sign and axis say little.", "The remaining notes are on the crystal's structure and ground state.", "The magnetic order is undecided, since the lowest states are too close to rank with confidence.", "The gap depends on the order: in r²SCAN and on the same k-points, another state, with opposed spins and no net moment, has a gap that is 0.09 eV wider."]}, "run_times": {"this_property": ["r²SCAN single point with electric field gradients (32 atoms, 96 k-points, spin-polarised): 84 s on 16 vCPUs (Intel Xeon).", "r²SCAN single point (32 atoms, 96 k-points, spin-polarised): 1.8 min on 16 vCPUs (Intel Xeon).", "Together these used 50 vCPU-minutes."]}}